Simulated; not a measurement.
{"formula": "MgBeS2", "space_group": "P-4m2", "property": "orbital make-up of the electronic states", "method": {"name": "r²SCAN, with Löwdin's projections of the states", "program": "our DFT code", "known_error": "In our tests on 61 crystals, our DFT code and VASP agreed within 0.05 eV on a centre and 1 point on a share nine times in ten, but another choice of orbitals often changes a share by 10 to 60% of itself, and typically moves a centre by 0.1 eV, or by 0.3 for an early metal's d and 0.7 for a metal's p."}, "notes": ["Our DFT code projects the states on free atoms' orbitals, made orthogonal by Löwdin's method, and our own script averages over energy, so counts and shares are approximate.", "A shell's centre is the mean energy of the middle 80% of its filled states, over all its element's atoms, and its marks are the means around their 10% and 90% points. Its count includes its share of the bonds, so a formally empty shell has one too.", "Energies are from the valence-band top, and states are counted down to −17 eV. A shell may have gaps between its marks, so its centre is a mean and needn't be a level. Weight in a distant band can pull a mark far out, and the centre too.", "The shares of the highest filled and the lowest empty state are means over any states that are degenerate with them. Those within 0.3 eV can differ, since a flatter band nearby can outweigh that state.", "The remaining notes are on the crystal's structure and ground state.", "The gap in r²SCAN is typically 20 to 30% too narrow, by our tests."], "caution": "Some of these results are doubtful; see the notes after them.", "values": {"filled_shells": {"S 3p": {"electrons_per_atom": 5.0, "centre_eV": -2.03, "lower_mark_eV": -4.0, "upper_mark_eV": -0.5}}, "shares_within_0.3_eV_of_the_valence_band_top_percent": {"S 3p": 97, "the rest": 3}, "shares_within_0.3_eV_of_the_conduction_band_bottom_percent": {"S 3p": 3, "the rest": 97}, "shares_of_the_highest_filled_state_percent": {"S 3p": 98, "the rest": 2}, "shares_of_the_lowest_empty_state_percent": {"the rest": 100}}, "structure": {"cell": {"a": 3.669, "c": 5.435}, "sites": [["Mg", "1a", 0, 0, 0], ["Be", "1c", 0.5, 0.5, 0.5], ["S", "2g", 0, 0.5, 0.2881]], "relaxed_in": "r²SCAN", "starting_structure": "a calculated one from the Alexandria database"}, "ground_state": {"method": "r²SCAN", "program": "our DFT code", "energy_above_hull_meV_per_atom": 104, "magnetic_order": "none"}, "notes_on_the_results": {"notes": ["The rest of the states lies in shells that aren't named, such as most elements' outer s, or in no orbital, as between the atoms. At the conduction-band bottom it is so large that the named shells are a poor description. Most metals' empty p shells aren't projected on, so their neighbours' counts and shares take in part of that weight."]}, "run_times": {"this_property": ["Our DFT code, r²SCAN single point with density of states (4 atoms, 245 k-points, 2,250-point k-mesh for the density of states): 12 s on 4 vCPUs (AMD EPYC)."]}}